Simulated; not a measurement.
{"material": "CuZn(110) on TaN-ended Ta₂N(−12−11) (ε-Fe₂N structure)", "family": "metal films on conducting carbides and nitrides", "design": {"metal": "CuZn(110)", "substrate": "Ta2N(-12-11):TaN"}, "interface": "CuZn(110) on TaN-ended Ta₂N(−12−11) (ε-Fe₂N structure)", "metal_structure": "caesium chloride", "model": "A clean film on a clean face, at 0 K. It is strained to a common cell with at least six of its atoms to a layer, and never to a smaller one or a multiple of that, even where the two lattices match, so it usually meets the face at many different sites. The work of adhesion is the work to part them, or twice the metal's surface energy if that is less. The contact angle follows from it by the Young–Dupré equation.", "method": "r²SCAN+rVV10 with PAW at 450 eV, in the DFT code. The learned potential PET-MAD searched for the face's reconstruction and the film's placing, and DFT relaxed the lowest that it found, with the ceramic's lower half held and the film's outer layers rigid. There is no dipole correction. Each material's crystal and surface energy, and an insulator's band edges, were calculated once beforehand, and aren't among this design's timed runs.", "check_against_measurements": {"summary": "The work of adhesion was compared with published wetting, mostly read at second hand (Samsonov 1980, Xiao 1996, Nicholas 1998, Frage 2002, and others). Nearly all is of liquid drops, whose works were divided by 0.78, the median ratio of the liquids' measured tensions to the calculated surface energies. Only six pairs on these crystals were scored, too few for a verdict. Changes between Ag, Cu, Co and Ni on TiN were 0.89 J/m² off, against 1.68 for predicting none. The one change of substrate was 2.7 J/m² off, against a single doubtful angle for Co on ZrN, so the least change is supported only for a change of metal. On TiN and TiC, Ag, Cu, Co and Sn came out 0.5 to 1.2 J/m² too high. Pairs that reacted in the laboratory or were disputed were left out, though some are allowed here, such as Co on TiC. The angle was not scored, and the height is unchecked. Those six are all on the rock salt structure. Two that were found later, Cu on Mo₂C and Ag on Ti₂SnC, were missed by 0.1 and 0.2 J/m². The second was calculated to wet fully, so its value is just twice silver's surface energy. The other structures are unchecked, as are films of Sb, Bi and compounds.", "properties": {"work of adhesion": {"bar": "missed, with an error in a change of 1.30 J/m² where at most 0.45 was allowed, on 4 independent changes where 8 were needed", "least_change_taken_as_resolved": "1.5 J/m²"}}}, "known_limit": "The work to part is the strained film's, while the metal's surface energy is the unstrained one. The contact angle, the cap on the work of adhesion and any interface energy therefore mix the two, and may be biased where the strain changes the film's area by over 5%, as it does in this cell. The size of that bias wasn't calculated.", "warnings": ["This face's ending names its highest atoms, or an ionic crystal's highest cation, which needn't make up its whole outer plane.", "The film is perfectly ordered, and none of its elements is let gather at a face. Its contact angle is only formal."], "work_of_adhesion_J_per_m2": 3.08, "work_to_part_J_per_m2": 3.08, "work_to_part_before_sides_relax_J_per_m2": 3.66, "work_to_part_by_PET_MAD_J_per_m2": 2.76, "given_back_as_sides_relax_J_per_m2": {"film": 0.23, "ceramic": 0.34}, "contact_angle_degrees": 25, "metal_surface_energy_J_per_m2": 1.61, "ceramic_surface_energy_mean_of_both_faces_J_per_m2": 2.78, "first_layer_above_highest_ceramic_atom_angstrom": 2.09, "first_layer_to_nearest_ceramic_atom": {"Cu–Ta": {"least_angstrom": 2.52, "mean_angstrom": 2.64, "film_atoms": 8, "film_atoms_near_the_least": 8, "near_means_within_angstrom": 0.35}, "Cu–N": {"least_angstrom": 2.79, "mean_angstrom": 3.26, "film_atoms": 8, "film_atoms_near_the_least": 3, "near_means_within_angstrom": 0.35}, "Zn–Ta": {"least_angstrom": 2.68, "mean_angstrom": 2.8, "film_atoms": 8, "film_atoms_near_the_least": 7, "near_means_within_angstrom": 0.35}, "Zn–N": {"least_angstrom": 2.29, "mean_angstrom": 3.15, "film_atoms": 8, "film_atoms_near_the_least": 2, "near_means_within_angstrom": 0.35}}, "in_the_top_angstrom_of_a_cell_of_the_bare_face": "2 N and 6 Ta", "area_angstrom2": 102.1, "film_principal_strains": [0.0601, 0.008], "angle_as_laid_between_film_shortest_in_plane_bond_and_face_shortest_repeat_degrees": 9.6, "k_mesh": [4, 2, 1], "crystals": ["Ta₂N is indexed in P-31m, with a = 5.279 Å, c = 4.921 Å, as DFT relaxed it. It started from the Materials Project's entry mp-1079438, which PET-MAD relaxed first.", "CuZn is indexed in Pm-3m, with a = 2.906 Å, as DFT relaxed it. It started from the Crystallography Open Database's entry 9008814, which PET-MAD relaxed first."], "structure_relaxed_by_PET_MAD": {"cell_angstrom": [[7.217, 0.0, 0.0], [-2.849, 14.149, 0.0], [0.0, 0.0, 27.497]], "elements": ["Ta", "Ta", "Ta", "Ta", "Ta", "Ta", "N", "N", "N", "N", "Ta", "Ta", "Ta", "Ta", "Ta", "Ta", "N", "N", "Ta", "Ta", "Ta", "Ta", "Ta", "Ta", "N", "N", "N", "N", "Ta", "Ta", "Ta", "Ta", "Ta", "Ta", "N", "N", "Ta", "Ta", "Ta", "Ta", "Ta", "Ta", "N", "N", "N", "N", "Ta", "Ta", "Ta", "Ta", "Ta", "Ta", "N", "N", "Ta", "Ta", "Ta", "Ta", "Ta", "Ta", "N", "N", "N", "N", "Ta", "Ta", "Ta", "Ta", "Ta", "Ta", "N", "N", "Zn", "Zn", "Zn", "Zn", "Zn", "Zn", "Zn", "Zn", "Cu", "Cu", "Cu", "Cu", "Cu", "Cu", "Cu", "Cu", "Zn", "Zn", "Zn", "Zn", "Zn", "Zn", "Zn", "Zn", "Cu", "Cu", "Cu", "Cu", "Cu", "Cu", "Cu", "Cu", "Zn", "Zn", "Zn", "Zn", "Zn", "Zn", "Zn", "Zn", "Cu", "Cu", "Cu", "Cu", "Cu", "Cu", "Cu", "Cu", "Zn", "Zn", "Zn", "Zn", "Zn", "Zn", "Zn", "Zn", "Cu", "Cu", "Cu", "Cu", "Cu", "Cu", "Cu", "Cu"], "positions_angstrom": [[-0.826, 12.606, 13.605], [0.461, 5.437, 13.564], [4.516, 10.295, 13.648], [5.692, 3.172, 13.65], [2.399, 7.773, 13.62], [3.795, 0.794, 13.598], [4.26, 12.356, 13.476], [5.59, 5.263, 13.389], [0.347, 7.549, 13.375], [1.724, 0.537, 13.473], [0.151, 9.735, 13.366], [1.351, 2.625, 13.298], [2.102, 12.194, 13.289], [3.457, 5.124, 13.379], [5.454, 7.382, 13.28], [6.829, 0.292, 13.241], [3.935, 8.643, 12.408], [5.323, 1.535, 12.332], [2.437, 9.847, 11.38], [3.803, 2.772, 11.357], [4.339, 12.199, 11.281], [5.726, 5.118, 11.257], [0.486, 7.504, 11.263], [1.89, 0.43, 11.27], [0.292, 9.641, 11.203], [1.666, 2.566, 11.16], [2.205, 11.984, 11.158], [3.593, 4.916, 11.206], [1.992, 14.13, 10.951], [3.44, 7.072, 10.98], [-1.854, 9.387, 10.972], [-0.479, 2.327, 10.958], [0.072, 11.758, 10.98], [1.482, 4.695, 10.982], [-1.407, 12.971, 9.956], [0.005, 5.9, 9.951], [5.746, 7.113, 8.975], [7.17, 0.038, 8.975], [0.46, 9.472, 8.974], [1.884, 2.397, 8.974], [2.39, 11.829, 8.974], [3.814, 4.754, 8.974], [2.184, 13.968, 8.788], [3.608, 6.893, 8.788], [-1.678, 9.251, 8.788], [-0.253, 2.177, 8.788], [-1.838, 11.378, 8.619], [-0.414, 4.303, 8.619], [0.067, 13.706, 8.619], [1.492, 6.631, 8.619], [3.411, 9.024, 8.574], [4.836, 1.95, 8.574], [1.892, 10.266, 7.622], [3.317, 3.191, 7.622], [0.38, 11.506, 6.736], [1.805, 4.431, 6.736], [2.372, 13.814, 6.606], [3.796, 6.739, 6.606], [-1.487, 9.098, 6.606], [-0.062, 2.023, 6.606], [-1.685, 11.241, 6.297], [-0.261, 4.166, 6.297], [0.232, 13.583, 6.298], [1.656, 6.509, 6.298], [1.37, 8.58, 6.499], [2.795, 1.505, 6.499], [3.445, 11.113, 6.504], [4.869, 4.039, 6.504], [-1.95, 13.413, 6.347], [-0.525, 6.339, 6.347], [5.266, 7.505, 5.5], [6.69, 0.43, 5.5], [0.038, 3.697, 15.808], [1.921, 5.869, 15.825], [-1.023, 8.76, 15.733], [4.114, 7.214, 15.776], [1.49, 10.911, 15.651], [-0.963, 14.855, 15.8], [3.95, 12.577, 15.768], [4.335, 2.011, 15.951], [-0.609, 1.179, 15.766], [2.542, 3.48, 15.378], [-0.624, 6.273, 16.054], [4.672, 4.558, 15.945], [1.54, 8.465, 16.038], [-1.026, 11.184, 15.809], [3.798, 9.839, 16.044], [1.457, 13.476, 15.758], [0.685, 2.157, 17.851], [2.986, 3.897, 17.847], [0.361, 7.475, 17.971], [5.223, 5.74, 18.002], [2.668, 9.273, 18.058], [0.155, 12.633, 17.782], [-2.177, 11.033, 17.942], [2.596, 14.493, 17.884], [5.544, 3.048, 17.846], [0.563, 4.845, 17.921], [-2.104, 8.354, 17.927], [2.825, 6.634, 17.963], [0.251, 10.03, 17.799], [-2.186, 13.715, 17.784], [2.598, 11.869, 17.809], [3.053, 1.105, 17.951], [-0.867, 4.145, 19.942], [1.483, 5.914, 19.942], [-1.033, 9.451, 19.942], [3.833, 7.682, 19.942], [1.317, 11.22, 19.942], [-1.2, 14.757, 19.942], [3.667, 12.988, 19.942], [3.999, 2.376, 19.942], [-0.784, 1.492, 19.942], [1.566, 3.261, 19.942], [-0.95, 6.798, 19.942], [3.916, 5.029, 19.942], [1.4, 8.567, 19.942], [-1.117, 12.104, 19.942], [3.75, 10.335, 19.942], [1.234, 13.873, 19.942], [0.391, 2.376, 21.997], [2.741, 4.145, 21.997], [0.225, 7.682, 21.997], [5.091, 5.914, 21.997], [2.575, 9.451, 21.997], [0.058, 12.988, 21.997], [-2.292, 11.22, 21.997], [2.409, 14.757, 21.997], [5.174, 3.26, 21.997], [0.308, 5.029, 21.997], [-2.209, 8.566, 21.997], [2.658, 6.798, 21.997], [0.142, 10.335, 21.997], [-2.375, 13.873, 21.997], [2.492, 12.104, 21.997], [2.824, 1.492, 21.997]]}, "structure_relaxed_by_DFT": {"cell_angstrom": [[7.217, 0.0, 0.0], [-2.849, 14.149, 0.0], [0.0, 0.0, 27.497]], "elements": ["Ta", "Ta", "Ta", "Ta", "Ta", "Ta", "N", "N", "N", "N", "Ta", "Ta", "Ta", "Ta", "Ta", "Ta", "N", "N", "Ta", "Ta", "Ta", "Ta", "Ta", "Ta", "N", "N", "N", "N", "Ta", "Ta", "Ta", "Ta", "Ta", "Ta", "N", "N", "Ta", "Ta", "Ta", "Ta", "Ta", "Ta", "N", "N", "N", "N", "Ta", "Ta", "Ta", "Ta", "Ta", "Ta", "N", "N", "Ta", "Ta", "Ta", "Ta", "Ta", "Ta", "N", "N", "N", "N", "Ta", "Ta", "Ta", "Ta", "Ta", "Ta", "N", "N", "Zn", "Zn", "Zn", "Zn", "Zn", "Zn", "Zn", "Zn", "Cu", "Cu", "Cu", "Cu", "Cu", "Cu", "Cu", "Cu", "Zn", "Zn", "Zn", "Zn", "Zn", "Zn", "Zn", "Zn", "Cu", "Cu", "Cu", "Cu", "Cu", "Cu", "Cu", "Cu", "Zn", "Zn", "Zn", "Zn", "Zn", "Zn", "Zn", "Zn", "Cu", "Cu", "Cu", "Cu", "Cu", "Cu", "Cu", "Cu", "Zn", "Zn", "Zn", "Zn", "Zn", "Zn", "Zn", "Zn", "Cu", "Cu", "Cu", "Cu", "Cu", "Cu", "Cu", "Cu"], "positions_angstrom": [[-0.826, 12.628, 13.552], [0.436, 5.438, 13.5], [4.521, 10.305, 13.598], [5.66, 3.17, 13.665], [2.387, 7.769, 13.596], [3.786, 0.822, 13.6], [4.231, 12.36, 13.444], [5.551, 5.262, 13.363], [0.338, 7.582, 13.351], [1.708, 0.564, 13.415], [0.123, 9.728, 13.32], [1.331, 2.628, 13.239], [2.085, 12.193, 13.242], [3.446, 5.139, 13.318], [5.451, 7.38, 13.278], [6.812, 0.292, 13.227], [3.92, 8.642, 12.396], [5.307, 1.548, 12.343], [2.435, 9.845, 11.337], [3.807, 2.779, 11.322], [4.339, 12.215, 11.255], [5.733, 5.116, 11.249], [0.486, 7.496, 11.244], [1.892, 0.426, 11.248], [0.295, 9.648, 11.179], [1.672, 2.569, 11.148], [2.197, 11.977, 11.147], [3.584, 4.911, 11.182], [1.963, 14.141, 10.945], [3.408, 7.071, 10.962], [-1.862, 9.408, 10.962], [-0.497, 2.351, 10.947], [0.073, 11.753, 10.941], [1.482, 4.691, 10.931], [-1.4, 12.966, 9.95], [0.009, 5.893, 9.941], [5.746, 7.113, 8.975], [7.17, 0.038, 8.975], [0.46, 9.472, 8.974], [1.884, 2.397, 8.974], [2.39, 11.829, 8.974], [3.814, 4.754, 8.974], [2.184, 13.968, 8.788], [3.608, 6.893, 8.788], [-1.678, 9.251, 8.788], [-0.253, 2.177, 8.788], [-1.838, 11.378, 8.619], [-0.414, 4.303, 8.619], [0.067, 13.706, 8.619], [1.492, 6.631, 8.619], [3.411, 9.024, 8.574], [4.836, 1.95, 8.574], [1.892, 10.266, 7.622], [3.317, 3.191, 7.622], [0.38, 11.506, 6.736], [1.805, 4.431, 6.736], [2.372, 13.814, 6.606], [3.796, 6.739, 6.606], [-1.487, 9.098, 6.606], [-0.062, 2.023, 6.606], [-1.685, 11.241, 6.297], [-0.261, 4.166, 6.297], [0.232, 13.583, 6.298], [1.656, 6.509, 6.298], [1.37, 8.58, 6.499], [2.795, 1.505, 6.499], [3.445, 11.113, 6.504], [4.869, 4.039, 6.504], [-1.95, 13.413, 6.347], [-0.525, 6.339, 6.347], [5.266, 7.505, 5.5], [6.69, 0.43, 5.5], [0.084, 3.735, 15.736], [1.913, 5.804, 15.766], [-1.005, 8.755, 15.684], [4.111, 7.194, 15.728], [1.501, 10.886, 15.572], [-0.96, 14.72, 15.774], [3.98, 12.624, 15.702], [4.358, 1.986, 15.943], [-0.554, 1.23, 15.69], [2.589, 3.43, 15.275], [-0.646, 6.253, 15.912], [4.641, 4.563, 15.909], [1.597, 8.428, 16.001], [-1.019, 11.187, 15.715], [3.822, 9.858, 15.986], [1.448, 13.458, 15.699], [0.728, 2.175, 17.738], [2.97, 3.914, 17.765], [0.303, 7.488, 17.861], [5.202, 5.81, 17.908], [2.631, 9.379, 17.981], [0.122, 12.637, 17.696], [-2.2, 11.097, 17.844], [2.606, 14.532, 17.797], [5.6, 3.077, 17.75], [0.532, 4.879, 17.842], [-2.148, 8.451, 17.851], [2.782, 6.746, 17.856], [0.214, 10.044, 17.676], [-2.2, 13.74, 17.756], [2.571, 11.95, 17.697], [3.057, 1.106, 17.882], [-0.858, 4.158, 19.835], [1.492, 5.926, 19.835], [-1.025, 9.464, 19.835], [3.842, 7.695, 19.835], [1.326, 11.232, 19.835], [-1.191, 14.77, 19.835], [3.676, 13.001, 19.835], [4.008, 2.389, 19.835], [-0.775, 1.505, 19.835], [1.575, 3.273, 19.835], [-0.942, 6.811, 19.835], [3.925, 5.042, 19.835], [1.408, 8.579, 19.835], [-1.108, 12.117, 19.835], [3.759, 10.348, 19.835], [1.242, 13.885, 19.835], [0.4, 2.389, 21.89], [2.75, 4.158, 21.89], [0.234, 7.695, 21.89], [5.1, 5.926, 21.89], [2.584, 9.464, 21.89], [0.067, 13.001, 21.89], [-2.283, 11.232, 21.89], [2.417, 14.77, 21.89], [5.183, 3.273, 21.89], [0.317, 5.042, 21.89], [-2.2, 8.579, 21.89], [2.667, 6.811, 21.89], [0.15, 10.348, 21.89], [-2.366, 13.885, 21.89], [2.5, 12.117, 21.89], [2.833, 1.505, 21.89]]}, "run_times": ["search of a film's placings with PET-MAD (136 atoms): 144 s on 16 vCPUs (AMD EPYC).", "r²SCAN+rVV10 relaxation of a slab, 5 runs (64 to 136 atoms): 52 to 618 s each on 16 vCPUs (AMD EPYC)."]}